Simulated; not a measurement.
{"formula": "CaMg2Al6O12", "space_group": "P-6", "property": "Bader charges", "method": {"name": "r²SCAN, with Bader's analysis of the density", "program": "our DFT code", "known_error": "In our tests on over 100 crystals, our DFT code's and VASP's mean charges of an element differed by 0.01 e in the median, and by about 0.3 e at most, in perchlorates, where our DFT code's match a calculation with all the electrons."}, "notes": ["A Bader charge is not an oxidation state: in a salt it's usually smaller, and in an alloy it also counts how the atoms share the space.", "Our own script averages the atoms' charges, and gives any maximum of the density on a bond between two like atoms of a non-metal or metalloid to those atoms.", "The remaining notes are on the crystal's structure and ground state.", "The gap in r²SCAN is typically 20 to 30% too narrow, by our tests."], "structure": {"cell": {"a": 8.752, "c": 2.8}, "sites": [["Ca", "1a", 0, 0, 0], ["Mg", "1c", "1/3", "2/3", 0], ["Mg", "1f", "2/3", "1/3", 0.5], ["Al", "3j", 0.0131, 0.3564, 0], ["Al", "3k", 0.3558, 0.3463, 0.5], ["O", "3j", 0.1088, 0.7982, 0], ["O", "3j", 0.5336, 0.4019, 0], ["O", "3k", 0.1297, 0.5303, 0.5], ["O", "3k", 0.2913, 0.1017, 0.5]], "relaxed_in": "r²SCAN", "starting_structure": "a calculated one from the Alexandria database"}, "values": {"mean_charges_e": {"Ca": 1.56, "Mg": 1.76, "Al": 2.58, "O": -1.72}, "mean_basin_volumes_Å3": {"Ca": 11.2, "Mg": 4.5, "Al": 3.2, "O": 12.2}}, "ground_state": {"method": "r²SCAN", "program": "our DFT code", "energy_above_hull_meV_per_atom": 65, "magnetic_order": "none"}, "run_times": {"this_property": ["Our DFT code, r²SCAN single point with Bader charges (21 atoms, 325 k-points): 15 s on 4 vCPUs (AMD EPYC)."]}}